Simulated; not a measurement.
{"formula": "AgNiF3", "space_group": "Cmcm", "property": "surface energy and band edges", "of": {"face": "(1 3 0)", "termination": "Ag, with F at 0.17 Å beneath it as cut"}, "method": {"name": "r²SCAN+U (U = 2.4 eV on Ni) on a slab, with HSE06 for the band edges that are marked so", "program": "dft", "known_error": "Magnets with a gap are untested, and on ten faces of other crystals ionisation energies were on average 0.8 eV too low in r²SCAN and 0.4 eV off in HSE06, and up to 1.7 and 1.1 too low. No slab in those tests had a U."}, "notes": ["The slab was started in the crystal's magnetic order, and no other was tried at the face.", "The moments are sizes, for each element's outermost atoms, however deep those lie. Each is within a sphere whose radius is about 0.4 of its atom's shortest bond, so a change in that bond at the face changes the value by that alone.", "The cut breaks 11.4 Ag–F (2.52 to 2.57 Å) and 7.6 Ni–F (2.03 Å) bonds per nm², for the two new faces together.", "With a U, the d or f electrons at a face may have several states, and no other was sought.", "The slab is bare and stoichiometric. A learned potential (PET-OMat) chose its cut and starting positions, from which r²SCAN+U relaxed it, with its middle held. A reconstruction may have been missed.", "The remaining notes are on the crystal's structure and ground state.", "In our tests on five chlorides and bromides, the gap in r²SCAN with a U was up to 1.5 eV too narrow. We have tested no fluoride, whose gap may be several eV too narrow.", "r²SCAN+U can choose the wrong magnetic order, or give one to a crystal that really has none."], "caution": "The crystal's structure or ground state is in some doubt; see the notes after the results.", "structure": {"cell": {"a": 3.009, "b": 10.575, "c": 7.586}, "sites": [["Ag", "4c", 0, 0.2548, 0.25], ["Ni", "4a", 0, 0, 0], ["F", "4c", 0, 0.9455, 0.25], ["F", "8f", 0, 0.3755, 0.5436]], "relaxed_in": "r²SCAN+U (U = 2.4 eV on Ni)", "starting_structure": "a calculated one from the Materials Project", "slab": {"atoms": 80, "thickness_A": 18.3, "surface_cell": {"a": 6.95, "b": 7.59, "gamma": 90.0}}}, "values": {"surface_energy_J_per_m2": 0.57, "ionisation_energy_eV": 6.2, "electron_affinity_eV": 3.89, "ionisation_energy_hse06_eV": 7.11, "electron_affinity_hse06_eV": 3.39, "gap_at_face_eV": 2.31, "tensile_surface_stress_averaged_over_directions_N_per_m": 1.3, "outer_atoms_move_out_from_slab_middle_A": {"Ag": -0.17}, "moment_within_spheres_of_topmost_atoms_μB": {"Ni": 1.71}, "their_moment_within_spheres_in_the_crystal_μB": {"Ni": 1.74}}, "ground_state": {"method": "r²SCAN+U", "program": "dft", "energy_above_hull_meV_per_atom": 7, "magnetic_order": "antiferromagnetic"}, "notes_on_the_results": {"notes": ["The remaining notes are on the crystal's structure and ground state.", "The crystal lies 7 meV per atom above another structure of this formula, one from our own calculations in space group Pnma."]}, "run_times": {"this_property": ["The learned potential PET-OMat, first guess at the structure, which DFT may not use (10 atoms): 16 s on 4 vCPUs (AMD EPYC).", "The learned potential PET-OMat, screening and relaxations of candidate slabs, 3 runs (at most 96 atoms): from 45 s (1 face) to 6.4 min (14 faces) on 16 vCPUs (AMD EPYC), summing to 8.1 min.", "r²SCAN+U relaxation in a fixed cell, 8 runs (spin-polarised, cell with vacuum): from 16 s (20 atoms, 18 k-points, 4 steps) to 1.8 min (60 atoms, 9 k-points, 7 steps) on 16 vCPUs (AMD EPYC), summing to 6.4 min.", "r²SCAN+U single point, 10 runs (spin-polarised): from 14 s (20 atoms, 4×4×4 k-mesh) to 93 s (60 atoms, 16 k-points, cell with vacuum) on 16 vCPUs (AMD EPYC), summing to 7.2 min.", "r²SCAN+U single point, 7 runs (spin-polarised): from 17 s (10 atoms, 112 k-points) to 59 s (20 atoms, 28 k-points, cell with vacuum) on 4 vCPUs (AMD EPYC), summing to 3.8 min.", "r²SCAN+U single point with band energies, 4 runs (spin-polarised, cell with vacuum): from 26 s (30 atoms, 21 k-points, bands at 28 k-points) to 2.9 min (60 atoms, 16 k-points, bands at 29 k-points) on 16 vCPUs (AMD EPYC), summing to 7.2 min.", "r²SCAN+U single point with band energies (10 atoms, 81 k-points, bands at 1 k-point, spin-polarised): 12 s on 4 vCPUs (AMD EPYC).", "HSE06 single point with band energies (10 atoms, 81 k-points, bands at 3 k-points, spin-polarised): 25 s on 16 vCPUs (AMD EPYC).", "HSE06 single point, 4 runs (spin-polarised, cell with vacuum): from 62 s (20 atoms, 8 k-points) to 2.6 min (40 atoms, 6 k-points) on 16 vCPUs (AMD EPYC), summing to 6.8 min.", "Together these used 9.9 vCPU-hours.", "These runs were for 4 cuts of its faces together."]}}